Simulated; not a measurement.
{"formula": "Sc4AgAu3", "space_group": "R-3m", "property": "Mössbauer parameters", "of": {"nucleus": "197Au"}, "method": {"name": "r²SCAN", "program": "dft", "known_error": "Those of linear gold(I) were 11 to 38% too small, and those of square-planar gold(III) up to 1.9 mm/s off, most of all where the measured one is near zero."}, "notes": ["Spin–orbit coupling is left out, which can move the gradients at and beside Au. In our tests it moved some heavy elements' by next to nothing, and Bi's in Bi₂Se₃ by over half.", "The line was fitted to shifts from −1.47 to +2.45 mm/s, so one outside that range may be further off."], "values": {"sites": {"Au1": {"isomer_shift_mm_per_s": null, "quadrupole_splitting_mm_per_s": 0.47, "Vzz_1e21_V_per_m2": 4.44, "asymmetry": 0, "Vzz_axis": "along c (towards a neighbouring Sc)"}, "Au2": {"isomer_shift_mm_per_s": null, "quadrupole_splitting_mm_per_s": 0.18, "Vzz_1e21_V_per_m2": 1.73, "asymmetry": 0, "Vzz_axis": "along c (towards a neighbouring Sc)"}}}, "structure": {"cell": {"a": 4.789, "c": 23.562}, "sites": [["Sc", "6c", 0, 0, 0.1268], ["Sc", "6c", 0, 0, 0.3772], ["Ag", "3a", 0, 0, 0], ["Au", "3b", 0, 0, 0.5], ["Au", "6c", 0, 0, 0.2557]], "relaxed_in": "r²SCAN", "starting_structure": "a calculated one from the Alexandria database"}, "ground_state": {"method": "r²SCAN", "program": "dft", "energy_above_hull_meV_per_atom": 3, "magnetic_order": "none"}, "notes_on_the_results": {"notes": ["The parameters are for atoms at rest. Velocities are for the γ ray of 77.3 keV. The splitting has the sign of eQVzz, for the ground level's tabulated quadrupole moment Q of +547 mb (Stone, IAEA, INDC(NDS)-0833, 2021). A site's number counts its element's sites in the structure's order.", "At Au1 the isomer shift comes out as +6.26 mm/s.", "At Au2 the isomer shift comes out as +5.75 mm/s.", "By Löwdin's projections in the DFT code, Au1's d orbitals hold 9.59 electrons, and dxy + dx²−y² − (dxz + dyz)/2 − dz² is −0.01, with z along the axis of Vzz; Au2's d orbitals hold 9.59 electrons, and dxy + dx²−y² − (dxz + dyz)/2 − dz² is 0.00, with z along the axis of Vzz. These counts move charge from anions to cations, so they compare only between sites with like neighbours, and to about 0.03 electron. A positive imbalance makes Vzz more positive, but uneven p orbitals, which aren't counted, often outweigh it.", "The isomer shift is against a source in Pt, from the density at the nucleus by a straight line that is fitted to the measured shifts of 12 sites. It misses those by nearly a fifth of their range, so the shift isn't given as a value."]}, "run_times": {"this_property": ["r²SCAN single point with electric field gradients (8 atoms, 2,916 k-points): 87 s on 4 vCPUs (Intel Xeon).", "r²SCAN single point with electric field gradients on a coarser k-mesh as a check (8 atoms, 1,323 k-points): 79 s on 4 vCPUs (Intel Xeon).", "r²SCAN single point (8 atoms, 784 k-points): 30 s on 4 vCPUs (AMD EPYC).", "Together these used 13 vCPU-minutes."]}}